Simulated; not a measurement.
{"formula": "Sr4MgV3O12", "space_group": "I4/mmm", "property": "altermagnetism and spin splitting", "method": {"name": "r²SCAN+U (U = 1 eV on V)", "program": "dft", "known_error": "Its classing of a given order agreed with a second analysis for all 137 antiferromagnets in our tests, so it is as sure as the calculated order and structure."}, "notes": ["These values belong to the calculated collinear order, which may well not be the real one, and another order would have others.", "The remaining notes are on the crystal's structure and ground state.", "r²SCAN+U can choose the wrong magnetic order, or give one to a crystal that really has none.", "A U can give moments to a compound with one d electron that really has none, as it does the metal SrVO₃, and VO₂, whose ions really pair.", "With a U, an order of the d orbitals can distort a crystal far more than it really does."], "caution": "The crystal's structure or ground state is in some doubt; see the notes after the results.", "structure": {"cell": {"a": 7.755, "c": 7.68}, "sites": [["Sr", "8f", 0.25, 0.25, 0.25], ["Mg", "2a", 0, 0, 0], ["V", "2b", 0, 0, 0.5], ["V", "4c", 0, 0.5, 0], ["O", "4d", 0, 0.5, 0.25], ["O", "4e", 0, 0, 0.2652], ["O", "8i", 0.2643, 0, 0], ["O", "8j", 0.2424, 0.5, 0]], "relaxed_in": "r²SCAN+U (U = 1 eV on V)", "starting_structure": "a calculated one from the Alexandria database"}, "values": {"is_altermagnet": false, "largest_spin_moment_within_a_sphere_μB": 0.71}, "ground_state": {"method": "r²SCAN+U", "program": "dft", "energy_above_hull_meV_per_atom": 80, "magnetic_order": "antiferromagnetic", "kind_of_order_is_decided_in_this_method": false}, "notes_on_the_results": {"notes": ["In the calculated order, spins are opposed in half of the V1–V1 pairs at 6.69 Å and in all at 7.68 Å. An element's sites are numbered as they come in the structure. The real crystal's pattern can be another.", "It isn't an altermagnet, since a translation takes one spin's atoms to the other's, which makes the two spins' bands the same at every k-point. None of the orders that were searched is one.", "The remaining notes are on the crystal's structure and ground state.", "The crystal's relaxation began in space group Im-3m with 20 atoms in the primitive cell, and didn't keep that symmetry.", "The magnetic order is undecided, since the lowest states are too close to rank with confidence.", "The gap depends on the order: in r²SCAN+U and on the same k-points, another state, with a net moment of 1.0 μB per formula unit, has a gap that is 0.09 eV narrower."]}}